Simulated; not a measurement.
{"material": "amorphous SiO₂/largely crystalline HfO₂ with an oxide layer of 50% La and 50% Pr", "family": "dipole layers between amorphous silica and largely crystalline hafnia", "design": {"dopant": "Pr", "codopant": "La", "share": 50}, "added_cations_1e14_per_cm2": {"La": 3.63, "Pr": 3.63}, "method": "Learned potentials made this structure. NEP89 quenched the two films, and PET-MAD relaxed them, and then, with every mass set to 25 u, melted the middle of the stack at 5000 K, held it at 3200 K for 4.5 ps, cooled it to 1400 K in 9 ps and then to 100 K, and relaxed it. r²SCAN in our DFT code at 500 eV (PAW, Γ point, dipole correction) then relaxed it for up to 12 steps, towards 0.12 eV/Å. Atoms tagged 0 stayed where the potentials put them, and those tagged 2 moved as one body. The undoped stacks' and crystalline oxides' values were calculated beforehand in our DFT code, with the same PAW files. A threshold shift is the vacuum step of a blank, which is the same stack with a layer of HfO₂, less this stack's. The learned potential is poor for open 4f shells, so it melted La in place of Pr, and only the DFT relaxation tells the two apart. There Pr is trivalent, with its 4f electrons held in the core, so their levels are left out of the gap.", "check_against_measurements": "This method missed its check: for six elements, differences between mean shifts were 0.32 V off, where 0.25 was allowed and predicting no change gives 0.44. That supports a large change's direction, and not its size. The other quantities are unchecked. No measured shift was compared for Pr.", "limits": "There is no silicon channel, gate metal or fixed charge, and the layer was put at the interface by hand. The potentials have no explicit long-range electrostatics. PET-MAD's energies favour large dipoles more than r²SCAN's do, so it probably exaggerates differences between layers. The slab's free faces can set its gap. The melt's height is fixed by an assumed volume for each oxide, which the added thickness mostly repeats.", "note": "This is one small glass. Its step scatters from glass to glass by 0.6 to 1.2 V, depending on the layer, so only the mean of many is a prediction. A state's shares are as our DFT code divides it among the atoms, and another division would give other shares.", "caution": "Some of these results are doubtful; see the notes after them.", "zero_of_the_shifts": "The blank only adds HfO₂ to HfO₂, which should shift nothing, yet its vacuum step lies 0.26 ± 0.05 V from that of the stack with no layer, for an unknown cause. So the zero of these shifts is unsure by about that much, and those from the blank were mostly more negative than the measured ones.", "threshold_shift_of_all_cells_V": {"mean": -0.665, "standard_error": 0.074, "cells": 126, "mean_from_the_stack_with_no_layer": -0.4}, "r2SCAN": {"vacuum_step_hafnia_less_silica_eV": 0.602, "slab_gap_eV": 3.482, "highest_filled_state_shares": {"O": 0.96, "Si": 0.0, "Hf": 0.04, "La": 0.0, "Pr": 0.0}, "lowest_empty_state_shares": {"O": 0.6, "Si": 0.12, "Hf": 0.04, "La": 0.14, "Pr": 0.11}, "threshold_shift_V": -1.376, "largest_force_left_eV_per_angstrom": 0.092, "dopants": {"La": {"effective_coordination_number": 6.05, "oxygen_bond_angstrom": 2.452, "share_of_its_oxygens_on_Si": 0.5, "share_of_its_oxygens_on_Hf": 0.59}, "Pr": {"effective_coordination_number": 4.86, "oxygen_bond_angstrom": 2.394, "share_of_its_oxygens_on_Si": 0.52, "share_of_its_oxygens_on_Hf": 0.48}}, "Si_O_Si_bridges": 40, "oxygens_on_one_Si": 16, "O_O_bonds": 0}, "structure_from_the_learned_potentials": {"cell_angstrom": [10.5, 10.5, 30.0], "elements": "O O O O O O Si O O O O Si O Si O O O O O O Si Si O O O Si O O Si Si O O Si O O O Si Si O O O Si O Si O Si O O O O O Si Si Si O O Si Si O Si O Si O Si O O O Si O O O Si O O O Hf O O O Hf Hf Hf O O O Hf Hf O O O O O O O O O O O Hf O O Hf O Hf O Hf O O Hf Hf O O Hf O O Hf Hf Hf O O O O O Hf Hf Hf O O O O O O Hf O O O Hf Hf O O Hf Hf O O O O La O O O O Pr O La O O La Pr O O La O Pr Pr", "tags": "10001101011011010100010001101011110100110100101110011000110110110010001012112222121121221212222111111221211221212112211222212111121221121112221211111111111111111111", "positions_angstrom": [[0.535, 2.981, 12.382], [0.661, 9.747, 8.468], [6.392, 0.08, 6.203], [7.056, 6.276, 8.093], [8.725, 1.081, 12.354], [6.69, 4.542, 10.159], [3.548, 4.322, 8.714], [1.633, 7.136, 14.45], [1.014, 5.761, 5.845], [2.673, 8.137, 9.884], [7.852, 7.536, 18.347], [2.032, 4.522, 6.144], [6.285, 6.474, 15.611], [7.218, 9.513, 10.11], [0.21, 8.219, 6.35], [6.717, 0.472, 10.662], [8.786, 9.761, 7.193], [3.531, 5.53, 9.819], [6.623, 9.384, 8.617], [3.448, 2.837, 9.362], [7.683, 5.137, 9.024], [5.478, 8.351, 12.256], [4.848, 4.446, 7.745], [6.923, 8.059, 6.267], [3.56, 4.6, 5.492], [10.205, 6.249, 9.814], [6.444, 5.066, 12.931], [0.083, 6.417, 8.256], [1.844, 9.565, 9.632], [8.781, 2.547, 8.217], [8.826, 9.458, 10.309], [4.499, 7.143, 11.723], [5.092, 7.18, 16.436], [4.487, 9.613, 12.572], [0.452, 0.403, 6.089], [0.543, 0.208, 15.332], [10.4, 6.648, 6.646], [6.131, 1.59, 6.77], [0.327, 4.905, 10.501], [0.134, 5.43, 13.161], [1.228, 3.154, 5.695], [10.328, 4.314, 11.95], [7.602, 1.926, 7.329], [0.953, 1.858, 6.656], [0.037, 7.542, 10.686], [5.069, 4.354, 6.138], [8.624, 6.067, 9.955], [6.46, 8.418, 10.96], [8.698, 4.326, 12.005], [2.431, 1.623, 7.265], [10.278, 2.245, 7.71], [10.049, 8.973, 11.315], [7.841, 1.574, 11.151], [3.51, 1.493, 8.458], [5.62, 2.829, 5.818], [5.017, 1.381, 7.924], [8.781, 6.438, 17.54], [7.1, 4.244, 11.731], [8.871, 6.285, 6.16], [3.224, 6.831, 10.774], [0.963, 9.844, 11.002], [7.275, 6.494, 6.501], [9.264, 6.645, 16.0], [1.702, 5.933, 13.397], [2.263, 4.556, 7.756], [8.531, 4.134, 8.085], [6.721, 2.654, 11.766], [10.399, 9.663, 7.022], [6.222, 5.468, 5.746], [3.064, 0.186, 9.267], [2.163, 6.393, 11.914], [7.186, 9.444, 7.082], [9.152, 2.39, 15.477], [4.093, 10.236, 24.496], [5.427, 8.114, 17.772], [9.606, 7.755, 20.162], [9.33, 2.59, 22.494], [7.59, 7.796, 24.45], [7.595, 10.239, 24.498], [5.841, 3.837, 24.078], [5.775, 0.973, 19.881], [7.592, 1.179, 22.973], [8.956, 9.466, 16.565], [7.53, 1.428, 20.887], [4.091, 2.543, 24.445], [4.395, 4.507, 18.454], [4.096, 6.424, 22.972], [9.342, 0.06, 22.684], [2.653, 5.55, 18.925], [4.09, 4.987, 24.504], [2.057, 0.178, 18.38], [2.336, 2.583, 22.493], [0.596, 4.983, 24.508], [9.338, 7.837, 22.493], [5.844, 0.06, 22.681], [0.675, 3.985, 16.622], [3.377, 8.652, 19.476], [8.316, 4.886, 17.701], [2.189, 10.355, 20.317], [7.685, 6.656, 20.802], [0.569, 0.961, 20.789], [5.845, 9.089, 24.07], [5.838, 2.587, 22.49], [5.112, 1.34, 16.172], [7.591, 4.988, 24.508], [9.266, 1.15, 19.809], [9.148, 3.116, 19.384], [0.586, 2.541, 24.449], [9.34, 3.838, 24.083], [5.939, 7.469, 20.057], [5.844, 5.308, 22.688], [3.98, 0.754, 20.793], [7.592, 6.427, 22.978], [4.235, 6.619, 20.895], [4.935, 0.387, 18.079], [2.346, 9.086, 24.071], [0.596, 6.421, 22.976], [7.329, 9.609, 17.801], [10.192, 1.372, 17.922], [2.352, 7.832, 22.486], [7.585, 2.545, 24.451], [4.1, 7.794, 24.444], [9.344, 5.311, 22.696], [2.339, 7.041, 20.318], [4.092, 1.174, 22.971], [9.507, 3.204, 17.268], [0.488, 6.382, 20.889], [4.108, 5.87, 16.759], [0.975, 8.69, 20.25], [0.601, 7.792, 24.443], [10.176, 6.722, 18.429], [2.344, 5.305, 22.686], [9.343, 9.09, 24.076], [5.848, 5.629, 19.052], [6.419, 9.406, 19.822], [0.594, 10.232, 24.502], [0.271, 10.069, 17.224], [3.555, 9.41, 17.548], [5.39, 3.012, 19.508], [2.34, 0.057, 22.682], [0.591, 1.173, 22.975], [2.342, 3.837, 24.078], [9.29, 9.61, 19.196], [5.845, 7.836, 22.486], [6.477, 8.121, 13.48], [2.594, 1.123, 13.376], [8.598, 0.286, 14.541], [6.63, 0.035, 15.989], [9.619, 8.814, 12.857], [4.086, 8.257, 15.741], [8.595, 2.129, 9.794], [1.088, 2.519, 14.528], [5.206, 2.223, 14.327], [4.914, 4.559, 14.754], [3.472, 0.315, 15.938], [7.487, 0.983, 18.46], [2.413, 9.438, 14.286], [7.369, 4.105, 20.318], [4.711, 3.273, 16.822], [1.699, 8.605, 16.908], [1.436, 6.211, 16.728], [2.582, 4.722, 14.068], [8.2, 6.788, 13.948], [4.414, 1.37, 12.274]]}, "structure_after_r2SCAN": {"cell_angstrom": [10.5, 10.5, 30.0], "elements": "O O O O O O Si O O O O Si O Si O O O O O O Si Si O O O Si O O Si Si O O Si O O O Si Si O O O Si O Si O Si O O O O O Si Si Si O O Si Si O Si O Si O Si O O O Si O O O Si O O O Hf O O O Hf Hf Hf O O O Hf Hf O O O O O O O O O O O Hf O O Hf O Hf O Hf O O Hf Hf O O Hf O O Hf Hf Hf O O O O O Hf Hf Hf O O O O O O Hf O O O Hf Hf O O Hf Hf O O O O La O O O O Pr O La O O La Pr O O La O Pr Pr", "tags": "10001101011011010100010001101011110100110100101110011000110110110010001012112222121121221212222111111221211221212112211222212111121221121112221211111111111111111111", "positions_angstrom": [[0.629, 2.878, 12.202], [0.661, 9.747, 8.468], [6.392, 0.08, 6.203], [7.056, 6.276, 8.093], [8.873, 0.987, 12.201], [6.686, 4.48, 10.103], [3.548, 4.322, 8.714], [1.716, 7.078, 14.25], [1.014, 5.761, 5.845], [2.715, 8.139, 9.846], [8.005, 7.484, 18.042], [2.032, 4.522, 6.144], [6.468, 6.375, 15.365], [7.244, 9.418, 10.097], [0.21, 8.219, 6.35], [6.76, 0.369, 10.684], [8.786, 9.761, 7.193], [3.618, 5.547, 9.765], [6.623, 9.384, 8.617], [3.448, 2.837, 9.362], [7.683, 5.137, 9.024], [5.55, 8.296, 12.198], [4.848, 4.446, 7.745], [6.923, 8.059, 6.267], [3.56, 4.6, 5.492], [10.213, 6.199, 9.8], [6.558, 5.063, 12.795], [0.083, 6.417, 8.256], [1.855, 9.551, 9.621], [8.781, 2.547, 8.217], [8.851, 9.345, 10.238], [4.491, 7.109, 11.752], [5.281, 7.118, 16.16], [4.576, 9.579, 12.423], [0.452, 0.403, 6.089], [0.721, 0.155, 15.141], [10.4, 6.648, 6.646], [6.131, 1.59, 6.77], [0.335, 4.817, 10.369], [0.172, 5.334, 13.015], [1.228, 3.154, 5.695], [10.39, 4.196, 11.823], [7.602, 1.926, 7.329], [0.953, 1.858, 6.656], [0.085, 7.477, 10.667], [5.069, 4.354, 6.138], [8.623, 6.058, 9.966], [6.465, 8.267, 10.844], [8.766, 4.184, 11.864], [2.431, 1.623, 7.265], [10.278, 2.245, 7.71], [10.068, 8.904, 11.268], [7.891, 1.493, 11.103], [3.51, 1.493, 8.458], [5.62, 2.829, 5.818], [5.017, 1.381, 7.924], [8.964, 6.384, 17.291], [7.17, 4.161, 11.645], [8.871, 6.285, 6.16], [3.269, 6.826, 10.727], [0.968, 9.792, 10.986], [7.275, 6.494, 6.501], [9.443, 6.552, 15.751], [1.74, 5.847, 13.246], [2.263, 4.556, 7.756], [8.531, 4.134, 8.085], [6.776, 2.578, 11.699], [10.399, 9.663, 7.022], [6.222, 5.468, 5.746], [3.064, 0.186, 9.267], [2.167, 6.285, 11.753], [7.186, 9.444, 7.082], [9.35, 2.377, 15.23], [4.389, 10.198, 24.165], [5.619, 8.049, 17.486], [9.893, 7.722, 19.91], [9.625, 2.551, 22.164], [7.885, 7.758, 24.12], [7.891, 10.2, 24.168], [6.136, 3.799, 23.748], [6.048, 0.925, 19.59], [7.888, 1.14, 22.643], [9.167, 9.377, 16.324], [7.798, 1.394, 20.571], [4.387, 2.505, 24.115], [4.617, 4.456, 18.209], [4.391, 6.385, 22.642], [9.638, 0.021, 22.354], [2.889, 5.515, 18.651], [4.386, 4.948, 24.173], [2.304, 0.146, 18.091], [2.631, 2.545, 22.163], [0.892, 4.945, 24.178], [9.633, 7.799, 22.162], [6.14, 0.022, 22.351], [0.89, 3.916, 16.379], [3.636, 8.635, 19.196], [8.523, 4.829, 17.488], [2.469, 10.322, 20.023], [7.975, 6.578, 20.48], [0.858, 0.936, 20.474], [6.141, 9.05, 23.74], [6.134, 2.548, 22.16], [5.306, 1.299, 15.929], [7.886, 4.95, 24.177], [9.544, 1.125, 19.537], [9.418, 3.074, 19.125], [0.882, 2.503, 24.118], [9.635, 3.8, 23.752], [6.239, 7.408, 19.717], [6.14, 5.269, 22.358], [4.261, 0.716, 20.488], [7.888, 6.388, 22.648], [4.529, 6.569, 20.566], [5.191, 0.316, 17.8], [2.642, 9.047, 23.74], [0.892, 6.382, 22.645], [7.534, 9.572, 17.517], [10.433, 1.327, 17.645], [2.647, 7.794, 22.156], [7.881, 2.507, 24.12], [4.395, 7.756, 24.113], [9.64, 5.273, 22.365], [2.63, 7.019, 20.029], [4.388, 1.136, 22.64], [9.72, 3.161, 17.034], [0.778, 6.346, 20.572], [4.295, 5.816, 16.506], [1.238, 8.664, 19.957], [0.897, 7.753, 24.112], [10.364, 6.691, 18.153], [2.64, 5.267, 22.355], [9.639, 9.052, 23.745], [6.096, 5.556, 18.741], [6.685, 9.359, 19.516], [0.89, 10.194, 24.171], [0.472, 9.983, 17.04], [3.783, 9.358, 17.264], [5.644, 2.955, 19.218], [2.636, 0.019, 22.352], [0.887, 1.135, 22.645], [2.638, 3.799, 23.748], [9.561, 9.566, 18.91], [6.141, 7.798, 22.156], [6.601, 8.15, 13.374], [2.67, 1.061, 13.171], [8.789, 0.207, 14.381], [6.827, -0.001, 15.708], [9.62, 8.712, 12.792], [4.273, 8.178, 15.452], [8.6, 2.071, 9.749], [1.211, 2.446, 14.359], [5.316, 2.189, 14.086], [4.992, 4.496, 14.542], [3.689, 0.266, 15.678], [7.75, 0.946, 18.149], [2.532, 9.389, 14.083], [7.585, 4.054, 20.026], [4.904, 3.223, 16.577], [1.915, 8.558, 16.659], [1.635, 6.145, 16.516], [2.632, 4.636, 13.891], [8.3, 6.703, 13.783], [4.53, 1.302, 12.091]]}, "notes_on_the_results": {"known_limit": "Where our DFT code holds a lanthanide's 4f shell in the core, it uses pslibrary's PAW files with an added f projector. That projector was set by agreement with VASP, so a repeat in VASP isn't wholly independent. "}, "run_times": ["melt and quench of 2 cells with the learned potential PET-MAD, 64 runs (164 atoms): 2,612 to 6,873 s each on 4 vCPUs (AMD EPYC, Intel Xeon).", "r²SCAN relaxation in our DFT code, 126 runs (164 atoms): 172 to 1,145 s each on 16 vCPUs (AMD EPYC, Intel Xeon).", "HSE06 single point in our DFT code, 4 runs (164 atoms): 485 to 807 s each on 16 vCPUs (AMD EPYC, Intel Xeon)."]}